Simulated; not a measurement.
{"formula": "Rb4PtO4", "space_group": "C2/m", "property": "Bader charges", "method": {"name": "r²SCAN, with Bader's analysis of the density", "program": "our DFT code", "known_error": "In our tests on over 100 crystals, our DFT code's and VASP's mean charges of an element differed by 0.01 e in the median, and by about 0.3 e at most, in perchlorates, where our DFT code's match a calculation with all the electrons."}, "notes": ["Sites are numbered by element in the order of the structure's list, and are given only where an element's atoms differ by 0.05 e or more.", "A range is over the atoms of one site, which the magnetic order or its distortion makes unlike.", "A Bader charge is not an oxidation state: in a salt it's usually smaller, and in an alloy it also counts how the atoms share the space.", "Our own script averages the atoms' charges, and gives any maximum of the density on a bond between two like atoms of a non-metal or metalloid to those atoms.", "The values leave out spin–orbit coupling.", "The remaining notes are on the crystal's structure and ground state.", "The magnetic orders were compared without spin–orbit coupling, which is strong on Pt, and can change which is lowest.", "r²SCAN can choose the wrong magnetic order, or give one to a crystal that really has none."], "caution": "The crystal's structure or ground state is in some doubt; see the notes after the results.", "values": {"mean_charges_e": {"Rb": 0.83, "Pt": 1.17, "O": -1.12}, "charges_of_unlike_sites_e": {"O": {"from": -1.18, "to": -1.05}}, "mean_basin_volumes_Å3": {"Rb": 25.8, "Pt": 19.4, "O": 16.8}}, "structure": {"cell": {"a": 9.592, "b": 6.523, "c": 6.347, "beta": 105.81}, "sites": [["Rb", "4i", 0.189, 0, 0.5912], ["Rb", "4i", 0.3769, 0, 0.1451], ["Pt", "2a", 0, 0, 0], ["O", "8j", 0.1062, 0.21, 0.196]], "relaxed_in": "r²SCAN", "starting_structure": "a calculated one, made by putting other elements into a structure from the Materials Project or the Crystallography Open Database and relaxing it with the learned potential PET-OMat"}, "ground_state": {"method": "r²SCAN", "program": "our DFT code", "energy_above_hull_meV_per_atom": 0, "magnetic_order": "antiferromagnetic"}, "notes_on_the_results": {"notes": ["The remaining notes are on the crystal's structure and ground state.", "Learned potentials relaxed some other structures of this formula and put them higher, and DFT didn't calculate them, so one may still be lower.", "In its magnetic order, a distortion strains the crystal by up to 0.5% and shifts atoms by up to 0.04 Å, which is averaged out in the structure that is given.", "Without a U, the gap in r²SCAN of a compound with moments on an open d shell can be several times too narrow."]}, "run_times": {"this_property": ["Our DFT code, r²SCAN single point with Bader charges (18 atoms, 270 k-points, spin-polarised): 2.8 min on 16 vCPUs (Intel Xeon)."]}}